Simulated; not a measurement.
{"formula": "C19H16N2O2", "space_group": "P-1", "property": "relaxed structure and formation energy", "method": {"name": "r²SCAN+rVV10", "program": "dft", "known_error": "On molecular and organic crystals with hydrogen in our tests, none with a Hubbard U, it put 14 formation energies 0.1 eV per atom below their measured enthalpies, and made volumes 5% too small, on average. Its competing phases and elements may have used any of our builds. Put on one zero, their energies agreed within 0.13 meV per atom in nine of ten, but about one magnetic run in fifty ended in another state."}, "notes": ["The hull is built from a list of measured and predicted phases of these elements, in the same method. Most of those were relaxed by a learned potential and then loosely by DFT, which in a few left the potential's cell as it was.", "The formation energy leaves out zero-point energy, which matters with so much hydrogen.", "The cohesive energy is relative to free atoms, and not to free molecules.", "An organic compound can lie far above the hull and still keep, since its bonds change only over high barriers.", "The groups are judged by their atoms' distances, and leave out bonds to metals.", "A label such as C1 counts that element's sites, in the structure's order.", "The formation energy is relative to graphite, H₂ molecules, O₂ molecules and N₂ molecules.", "Our list of phases has no other structure of this formula, so none was compared.", "In a crystal of molecules, the gap in r²SCAN+rVV10 was typically 35 to 45% narrower than by G₀W₀ in our tests."], "structure": {"cell": {"a": 8.942, "b": 9.428, "c": 9.214, "alpha": 91.77, "beta": 102.8, "gamma": 105.87}, "sites": [["C", "2i", 0.0302, 0.0023, 0.2121], ["C", "2i", 0.0629, 0.8805, 0.153], ["C", "2i", 0.1201, 0.6845, 0.4734], ["C", "2i", 0.1442, 0.5859, 0.2433], ["C", "2i", 0.1468, 0.1389, 0.2432], ["C", "2i", 0.1944, 0.8266, 0.5735], ["C", "2i", 0.2106, 0.6225, 0.1092], ["C", "2i", 0.2114, 0.8933, 0.1213], ["C", "2i", 0.2376, 0.5097, 0.0297], ["C", "2i", 0.2459, 0.7642, 0.0572], ["C", "2i", 0.2949, 0.1525, 0.2118], ["C", "2i", 0.3048, 0.5425, 0.9071], ["C", "2i", 0.3268, 0.0312, 0.149], ["C", "2i", 0.3377, 0.4301, 0.8141], ["C", "2i", 0.3404, 0.2917, 0.8629], ["C", "2i", 0.3661, 0.4599, 0.673], ["C", "2i", 0.3704, 0.186, 0.7739], ["C", "2i", 0.3943, 0.3536, 0.5838], ["C", "2i", 0.397, 0.2163, 0.6336], ["H", "2i", 0.0285, 0.2257, 0.87], ["H", "2i", -0.0074, 0.6673, 0.4239], ["H", "2i", 0.0865, 1.0096, 0.7662], ["H", "2i", 0.1215, 0.2343, 0.2901], ["H", "2i", 0.1331, 0.5878, 0.531], ["H", "2i", 0.1439, 0.8187, 0.6712], ["H", "2i", 0.1721, 0.9203, 0.5148], ["H", "2i", 0.2077, 0.3989, 0.065], ["H", "2i", 0.3234, 0.8454, 0.6141], ["H", "2i", 0.322, 0.2655, 0.9723], ["H", "2i", 0.3641, 0.5668, 0.6344], ["H", "2i", 0.3725, 0.0798, 0.8153], ["H", "2i", 0.3879, 0.2578, 0.2348], ["H", "2i", 0.4129, 0.3775, 0.4739], ["H", "2i", 0.4418, 0.0437, 0.1227], ["H", "2i", 0.4199, 0.1342, 0.5634], ["O", "2i", 0.049, 0.4679, 0.2497], ["O", "2i", 0.2013, 0.6959, 0.3519], ["N", "2i", 0.3127, 0.7887, 0.9402], ["N", "2i", 0.3442, 0.6815, 0.8687]], "relaxed_in": "r²SCAN+rVV10", "before_relaxation": {"source": "a measured one from the Crystallography Open Database", "space_group": "P-1", "cell": {"a": 9.181, "b": 9.538, "c": 9.614, "alpha": 92.65, "beta": 99.21, "gamma": 105.92}, "sites": [["C", "2i", 0.0365, 0.0136, 0.2071], ["C", "2i", 0.0659, 0.8925, 0.1488], ["C", "2i", 0.1299, 0.6897, 0.468], ["C", "2i", 0.1415, 0.5961, 0.2398], ["C", "2i", 0.1519, 0.1438, 0.2427], ["C", "2i", 0.2035, 0.8229, 0.5602], ["C", "2i", 0.207, 0.6306, 0.1075], ["C", "2i", 0.2116, 0.9002, 0.1215], ["C", "2i", 0.2339, 0.5182, 0.0313], ["C", "2i", 0.2435, 0.7702, 0.057], ["C", "2i", 0.296, 0.1516, 0.2169], ["C", "2i", 0.302, 0.548, 0.9122], ["C", "2i", 0.3262, 0.0315, 0.1552], ["C", "2i", 0.3371, 0.4338, 0.8238], ["C", "2i", 0.3413, 0.3002, 0.8727], ["C", "2i", 0.3663, 0.4591, 0.6884], ["C", "2i", 0.3729, 0.1944, 0.789], ["C", "2i", 0.3981, 0.3524, 0.6059], ["C", "2i", 0.4019, 0.221, 0.6557], ["H", "2i", 0.0123, 0.1952, 0.8727], ["H", "2i", 0.0201, 0.6768, 0.4433], ["H", "2i", 0.0622, 0.9922, 0.7771], ["H", "2i", 0.1319, 0.2252, 0.2837], ["H", "2i", 0.1457, 0.6057, 0.5147], ["H", "2i", 0.1713, 0.8122, 0.6503], ["H", "2i", 0.1749, 0.9032, 0.5186], ["H", "2i", 0.2071, 0.4236, 0.0586], ["H", "2i", 0.3133, 0.8417, 0.5731], ["H", "2i", 0.3226, 0.2815, 0.9632], ["H", "2i", 0.3644, 0.5479, 0.6532], ["H", "2i", 0.3745, 0.1051, 0.8232], ["H", "2i", 0.3745, 0.2387, 0.2411], ["H", "2i", 0.4172, 0.3702, 0.5153], ["H", "2i", 0.4241, 0.039, 0.1363], ["H", "2i", 0.424, 0.1503, 0.5994], ["O", "2i", 0.0493, 0.4825, 0.2497], ["O", "2i", 0.1997, 0.7037, 0.341], ["N", "2i", 0.3091, 0.793, 0.9421], ["N", "2i", 0.34, 0.6838, 0.8719]]}}, "values": {"formation_energy_eV_per_atom": -0.07, "energy_above_hull_meV_per_atom": 222, "cohesive_energy_eV_per_atom": 5.18, "band_gap_eV": 2.69, "gap_is_direct": false, "least_direct_gap_eV": 2.71, "density_g_per_cm3": 1.39, "volume_Å3_per_atom": 9.3, "magnetic_order": "none", "covalent_groups_of_non_metals_per_formula_unit": {"C19H16N2O2": 1}, "dimensions_of_bonding": 0, "is_polar": false, "nearest_neighbours_Å": {"C–H": 1.08, "C–O": 1.21, "N–N": 1.32, "C–N": 1.34, "C–C": 1.38}, "neighbours": {"C1, C2, C5, C9, C11, C13, C15, C16, C17, C18 and C19": "1 H at 1.08 to 1.09 Å and 2 C at 1.38 to 1.40 Å (C–C–C 119 to 121°)", "C3": "2 H at 1.09 Å (108° apart), 1 O at 1.46 Å and 1 C at 1.50 Å (O–C–C 107°)", "C4": "2 O at 1.21 and 1.33 Å (125° apart) and 1 C at 1.50 Å", "C6": "3 H at 1.09 Å and 1 C at 1.50 Å", "C7, C8 and C14": "3 C at 1.38 to 1.50 Å", "C10 and C12": "1 N at 1.34 Å and 2 C at 1.40 to 1.47 Å", "H1, H2, H3, H4, H5, H6, H7, H8, H9, H10, H11, H12, H13, H14, H15 and H16": "1 C at 1.08 to 1.09 Å", "O1": "1 C at 1.21 Å", "O2": "2 C at 1.33 and 1.46 Å (116° apart)", "N1 and N2": "1 N at 1.32 Å and 1 C at 1.34 Å (N–N–C 121°)"}, "lowest_mixture_of_other_formulas": [{"formula": "C", "share_of_atoms": 0.449}, {"formula": "NH3·H2O", "space_group": "Pbca", "share_of_atoms": 0.359, "formation_energy_eV_per_atom": -0.675}, {"formula": "CH4", "space_group": "I-43m", "share_of_atoms": 0.192, "formation_energy_eV_per_atom": -0.258, "structure_is_from": "the Materials Project"}], "energy_above_that_mixture_meV_per_atom": 222}, "measured": ["Measured at an unlisted temperature: a = 9.181 Å, b = 9.538 Å, c = 9.614 Å, α = 92.65°, β = 99.21° and γ = 105.92° (Journal of Organic Chemistry, 2012; COD 4027655). The relaxed volume is 8.8% smaller. In the measured cell, the relaxed fractional coordinates put every atom but H within 0.22 Å of its measured place, and every H within 0.41 Å. A measured place of H is often rough, above all where it was found with X-rays, which hardly see H and put it too near the atom that it is bonded to."], "notes_on_the_results": {"notes": ["DFT reaches this structure both by itself and after a learned potential has taken the relaxation's first steps. No distortion of lower symmetry was looked for, except any that an order of spins or orbitals brings, so the crystal may be unstable against one.", "Its volume ends 9% smaller than in the measured structure from which it began. The calculation leaves out thermal and zero-point expansion.", "The strongest bonds, judged by their lengths, form separate C₁₉H₁₆O₂N₂ groups, and the shortest contact between those is H–H at 2.14 Å. Between atoms other than H it is C–O at 3.15 Å.", "No moments survive from a start with parallel spins.", "The band gap is indirect, from a point near k = (0.38, 0.23, 0.15) to the zone-boundary point k = (0, 0, 0.5). The least direct gap lies at a point near k = (0.11, 0.2, 0.24). Here k is in the reciprocal axes of the conventional cell."]}, "run_times": {"relaxation_and_ground_state": ["The learned potential PET-MAD, first guess at the structure, which DFT may not use (78 atoms): 32 s on 4 vCPUs (Intel Xeon).", "r²SCAN+rVV10 single point, 2 runs (78 atoms, 18 k-points, spin-polarised): 15 to 30 s each on 16 vCPUs.", "r²SCAN+rVV10 relaxation, 5 runs (78 atoms): from 7 s (12 k-points, 2 steps) to 56 s (18 k-points, 15 steps) on 16 vCPUs, summing to 2.2 min.", "r²SCAN+rVV10 single point with band energies, 3 runs (78 atoms, 18 k-points): from 20 s (bands at 30 k-points) to 32 s (bands at 78 k-points) on 16 vCPUs (AMD EPYC), summing to 74 s.", "Together these used 70 vCPU-minutes."]}}